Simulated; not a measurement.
{"step": "H2* → 2 H*", "covered_by": "(Cp)*, 3 in the cell, or 1.7 a nm²", "abbreviations": {"Cp": "cyclopentadienyl, C5H5"}, "face": "Mo(110)", "about": "Part of a network of reactions for the thermal atomic layer deposition of Mo on itself. The slab was cut from the crystal at rev-vdW-DF2's lattice (a = 3.149 Å), and is 6.7 Å thick, with its lowest 50% of atoms held. In rev-vdW-DF2's tests of this slab with Cl, CO and an adatom, a finer k-mesh than the energies' moved an energy of adsorption by up to 0.03 eV (1.5%), a wider cell (where the site was the same) by 0.02 eV (0.8%), and more held layers by 0.02 eV (0.9%), where the percentages are of those energies' mean size. ", "method": "Plane-wave PAW DFT in our DFT code. rev-vdW-DF2 made the structures and vibrations, from starts that learned potentials proposed, and r²SCAN+rVV10, optB88-vdW and RPBE are single points on those structures. optB88-vdW is close kin to rev-vdW-DF2, so their agreement shows little. RPBE has no dispersion, so it binds large fragments too weakly, to the slab and to each other. A star marks what is adsorbed. Energies are electronic, with no zero-point energy unless they say so. PET-MAD ran with D3 dispersion. The slab is Mo100, with its lowest 50 atoms held, in a cell of 1.75 nm² by 22.5 Å, with a dipole correction. Its k-mesh is 2×2 shifted for structures and 3×3 for energies, which are extrapolated from a Gaussian smearing of 0.2 eV. Each energy had a search for lower electronic states. rev-vdW-DF2's also tested for a magnet, and the other methods have spin only where it found one. In a bond or a structure the slab's atoms are marked (s) and the layer's (l), and z is from the slab's highest atom under the layer alone. Atoms count as bonded within 1.22 times the sum of their covalent radii plus 0.1 Å, and hollows of different stacking aren't told apart. Wavenumbers are with the slab held still, so by the reduced mass the stretch of a bond to one of its atoms is too low, by up to about half where that atom is much the lighter. The layer is held still too, so the stretch of a heavy atom's bond to one of its light atoms can be several times too low. The layer's copies are spectators, and whatever the equation names is added to them. Every structure has that same count, which stay whole on the slab but are arranged anew, and its energy is taken against the layer alone, as its own search arranged it, which needn't be the lowest way. What is added can squeeze the spectators into the rest of a small cell, which can cost more than on a wide face at this coverage. Only a metal atom that is added, bare or in a complex, may bond to spectators, and not if one of its ligands is their like. Any other bond to one counts as another species, and so as another step. Whether such a layer would form, or last at a process's temperature, isn't tested here. Each reactant and product is at its lowest found, in a cell of its own with the whole layer. But H2* was sought by landing the free molecule, so a lower form may lie behind a barrier. A path may pass through such a form, and the values still count from the given one.", "the_layer_alone_in_rev-vdW-DF2": {"copies_by_their_bonds": {"C to 1 Mo; C to 2 Mo (×4)": 3}}, "search": "The learned potential PET-MAD began 18 scans and 40 guesses with the bonds half made, tried tops in 112 further arrangements of the spectators, and refined the lowest. DFT tried 3 of its lowest paths, and a lower one may exist. Moves between sites, of the spectators too, are taken to be faster than the step.", "known_errors": ["Against 15 barriers of small molecules on Ru, Rh, Ir and NiAl, derived from measurements (three are those of functionals that match molecular beams, one of them RPBE), the mean absolute error was 0.41 eV (46% of the mean size) in rev-vdW-DF2, 0.50 (55%) in r²SCAN+rVV10, 0.35 (39%) in optB88-vdW and 0.16 (18%) in RPBE. On average rev-vdW-DF2 put the 7 from the gas 0.56 eV (77%) too low, the 5 splittings on the surface 0.29 eV (31%) too low and the 3 recombinations 0.28 eV (22%) too high. In rev-vdW-DF2, 29 differences between them of over 0.2 eV (0.87 on average) were 58% off, and 86% had the right sign. So rev-vdW-DF2 missed our pass mark (0.2 eV and 25%, with differences under 50% off and 85% right in sign). RPBE met it. Trends between faces are barely tested. No measured case had a halogen, a precursor or a large ligand, or was on Mo or a silicide.", "That check is of clean faces. Among spectators only two values were checked, water's binding among O on Ru and CO's barrier to burning among O on Rh (with 0.44 of a layer, against the measured 0.5), and the mean absolute error was 0.18 eV (20% of the mean size) in rev-vdW-DF2, 0.33 (37%) in r²SCAN+rVV10, 0.18 (21%) in optB88-vdW and 0.27 (30%) in RPBE. These are too few for a pass.", "A lower arrangement may exist. A fragment that is no step's reactant has seldom had such a start.", "Of 161 random states and tops on covered faces, a search twice as long from another seed found one lower by over 0.1 eV for 29 (18%), by 1.12 eV at most, and only a higher one for 25. It found one for 1 of the 2 that had none.", "In 14 random cases with no spin in the narrower cells, VASP's r²SCAN+rVV10 gave the saddles' heights over their two ends within 0.008 eV of this program's on average (1.0% of their mean size), and 0.04 eV at worst."], "outcome": "The top is a saddle that was converged on DFT's forces, with a negative curvature along its mode. DFT relaxations from its two sides gave the structures before and after it. Those could stop at 0.05 eV/Å, so either may be a shelf and no true minimum.", "top_above_the_reactants_eV": {"covered": {"rev-vdW-DF2": 0.06, "r²SCAN+rVV10": 0.09, "optB88-vdW": 0.08, "RPBE": 0.09, "range": "0.03 eV, of values near zero (0.03 eV without RPBE)"}, "clean": {"rev-vdW-DF2": 0.07, "r²SCAN+rVV10": 0.05, "optB88-vdW": 0.09, "RPBE": 0.07}}, "top_above_the_free_molecule_eV": {"covered": {"rev-vdW-DF2": -0.31, "r²SCAN+rVV10": -0.4, "optB88-vdW": -0.25, "RPBE": -0.08, "range": "0.32 eV, 123% of their mean size (0.15 eV without RPBE)", "signs": "agree"}, "clean": {"rev-vdW-DF2": -0.33, "r²SCAN+rVV10": -0.45, "optB88-vdW": -0.27, "RPBE": -0.14}}, "top_above_the_products_eV": {"covered": {"rev-vdW-DF2": 1.05, "r²SCAN+rVV10": 1.18, "optB88-vdW": 1.04, "RPBE": 0.87, "range": "0.31 eV, 30% of their mean size (0.14 eV without RPBE)"}, "clean": {"rev-vdW-DF2": 1.08, "r²SCAN+rVV10": 1.18, "optB88-vdW": 1.08, "RPBE": 1.02}}, "reaction_energy_eV": {"covered": {"rev-vdW-DF2": -0.99, "r²SCAN+rVV10": -1.09, "optB88-vdW": -0.97, "RPBE": -0.77, "range": "0.32 eV, 34% of their mean size (0.12 eV without RPBE)", "signs": "agree"}, "clean": {"rev-vdW-DF2": -1.01, "r²SCAN+rVV10": -1.13, "optB88-vdW": -0.99, "RPBE": -0.95}}, "rise_of_the_top_from_the_clean_face_eV": {"rev-vdW-DF2": 0.02, "r²SCAN+rVV10": 0.05, "optB88-vdW": 0.02, "RPBE": 0.06, "range": "0.04 eV, of values near zero (0.03 eV without RPBE)", "signs": "too near zero to tell"}, "entrance": "PET-MAD pressed the molecule through the layer onto the slab and lifted it off in several ways, and DFT relaxed only the highest point of the lowest one or two, with the height of its centre held and springs that keep its bonds from stretching far, which can raise it. A point whose layer then moved by over 0.8 Å is passed over, so the easiest way in may be lower. It lay 4.5 Å from the slab, and at -0.02 eV against the free molecule in rev-vdW-DF2. So no clear barrier over the gas was seen, but the potential may hide one further in.", "rates": {"about": "By transition-state theory, at kT/h over the highest in free energy of the top and the two sides, with no tunnelling, diffusion or count of equivalent paths. Where two fragments meet, a constant is per site, and is to be multiplied by both coverages. The adsorbate's atoms vibrate harmonically on a rigid slab, with imaginary modes and those under 50 cm⁻¹ raised to that, which understates the entropy of what is loosely bound. They leave out the layer's own vibrations and the entropy of its arrangements.", "°C": [200, 300, 400], "forward": {"rev-vdW-DF2_zero_point_change_to_the_top_eV": -0.07, "rev-vdW-DF2_prefactor_over_the_top_at_300_°C_per_s": "1.1e+13", "log10_rate_constant_per_s": {"rev-vdW-DF2": [13.0, 13.1, 13.1], "r²SCAN+rVV10": [12.8, 12.9, 12.9], "optB88-vdW": [12.9, 13.0, 13.0], "RPBE": [12.8, 12.9, 12.9], "range": [0.2, 0.2, 0.2], "range_without_RPBE": [0.2, 0.2, 0.2]}}, "backward": {"rev-vdW-DF2_zero_point_change_to_the_top_eV": -0.07, "rev-vdW-DF2_prefactor_over_the_top_at_300_°C_per_s": "5.9e+13", "log10_rate_constant_per_s": {"rev-vdW-DF2": [3.1, 5.1, 6.5], "r²SCAN+rVV10": [1.8, 4.0, 5.5], "optB88-vdW": [3.3, 5.2, 6.6], "RPBE": [5.2, 6.8, 7.9], "range": [3.4, 2.8, 2.4], "range_without_RPBE": [1.5, 1.2, 1.1]}}, "from_the_gas": {"about": "Of an ideal gas that is trapped at every collision, and then either leaves or takes this step, on 15 sites a nm². It assumes a free way to where the path begins, which may be a ready hole in the layer, so the real chance may be orders of magnitude lower.", "collisions_per_site_and_s_at_10_Pa": [57000.0, 52000.0, 48000.0], "log10_chance_per_collision_if_the_way_in_is_free": {"rev-vdW-DF2": [0.0, 0.0, 0.0], "r²SCAN+rVV10": [0.0, 0.0, 0.0], "optB88-vdW": [0.0, 0.0, 0.0], "RPBE": [-0.3, -0.4, -0.4], "range": [0.3, 0.4, 0.4], "range_without_RPBE": [0.0, 0.0, 0.0]}}}, "in_rev-vdW-DF2": {"apart": {"H2*": "H to 1 Mo (×2)", "H*": "H to 3 Mo"}, "along_the_path": {"before": {"eV_against_the_top_on_the_structures_mesh": -0.03, "parting_H1–H2_Å": 0.88, "bonded": "H to 1 Mo (×2)"}, "top": {"eV_against_the_top_on_the_structures_mesh": 0.0, "parting_H1–H2_Å": 1.03, "bonded": "H to 1 Mo (×2)"}, "after": {"eV_against_the_top_on_the_structures_mesh": -0.93, "parting_H1–H2_Å": 2.48, "bonded": "H to 2 Mo (×2)"}}, "at_the_top": {"bonds_to_the_slab_Å": {"H1–Mo(s)": [1.82], "H2–Mo(s)": [1.82]}, "bader_charge_e": -0.34, "bader_charges_e": {"H1": -0.17, "H2": -0.17}, "work_function_eV": {"the_layer_alone": 3.71, "with_it": 3.7}, "wavenumbers_cm-1": "675i 111 390 413 1627 1681", "to_the_nearest_spectators_Å": ["H1–H(l) 2.89", "H2–H(l) 4.67", "H1–H(l) 4.69"], "structure_Å": "H1 0.00 0.00 1.63; H2 -0.86 0.58 1.65; Mo(s) -0.71 -0.07 -0.05; H(l) 2.14 1.75 2.50; H(l) -4.78 -1.83 2.46; H(l) -1.00 -4.50 2.46"}}, "notes": ["Some of the clean face's values are from a cell of another width."], "doubts": ["Some of these results are doubtful; see the notes after them."], "notes_on_the_results": {"doubts": ["On PET-MAD 17 of 40 starts of H2* on the clean face broke up, so it may split as it lands. Its state is only the lowest that stayed whole."]}, "run_times": ["a search for a fragment's layers with the learned potential PET-MAD (190 atoms): 2,971 s on 16 vCPUs (AMD EPYC).", "anneals by molecular dynamics, and relaxations with a learned potential, and not DFT (130 atoms): 124 s on one shared H100.", "relaxations with a learned potential, and not DFT (130 atoms): 2 s on one shared H100.", "rev-vdW-DF2 relaxation of a slab in our DFT code, 4 runs (130 atoms): 155 to 189 s each on 16 vCPUs (AMD EPYC).", "rev-vdW-DF2 single point on a slab in our DFT code, with a search for lower electronic states, 4 runs (130 to 132 atoms): 72 to 982 s each on 16 vCPUs (AMD EPYC, Intel Xeon).", "a search for a fragment's poses with the learned potential PET-MAD (102 atoms): 205 s on 16 vCPUs (AMD EPYC).", "a search for a step's saddles with the learned potential PET-MAD, 2 runs (102 to 132 atoms): 354 to 1,163 s each on 16 vCPUs (AMD EPYC).", "a search for a fragment's poses among spectators with the learned potential PET-MAD (132 atoms): 446 s on 16 vCPUs (Intel Xeon).", "rev-vdW-DF2 search for a saddle and its ends in our DFT code, with the learned potential PET-MAD choosing the steps (132 atoms): 1,540 s on 16 vCPUs (AMD EPYC).", "r²SCAN+rVV10 single point on a slab in our DFT code, with a search for lower electronic states, 2 runs (130 to 132 atoms): 331 to 358 s each on 16 vCPUs (AMD EPYC, Intel Xeon).", "optB88-vdW single point on a slab in our DFT code, with a search for lower electronic states, 2 runs (130 to 132 atoms): 111 to 148 s each on 16 vCPUs (AMD EPYC).", "RPBE single point on a slab in our DFT code, with a search for lower electronic states, 2 runs (130 to 132 atoms): 107 to 162 s each on 16 vCPUs (AMD EPYC, Intel Xeon).", "rev-vdW-DF2 force constants of an adsorbate by finite differences in our DFT code (132 atoms): 326 s on 16 vCPUs (AMD EPYC)."]}